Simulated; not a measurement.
{"series": "dissociative adsorption, as the site changes (reaction: BCl₃(g) → BCl₂* + Cl*; crystal: Si; face: (110); cover of the other sites: H)", "what_changes": "the site", "about": "These values are gathered from the members' own records, and the series may have further members that aren't given here. A pair of members is compared in the methods that have both. The methods disagree on it if two put it in opposite orders, each by more than any stated margin, and it's otherwise too close to tell if one is within that margin. Signs are counted likewise. A percentage is null where the mean size is within the margin. Agreement between methods doesn't show that they're right.", "quantities": [{"quantity": "the reaction energy, in eV", "methods_and_checks": [{"for": ["at two bonded surface atoms (bare Si and bare Si)"], "about": "Plane-wave PAW DFT on slabs in the DFT code, with no zero-point terms. A learned potential proposed the structures, r²SCAN+rVV10 converged them, and any other method is a single point on those. This sort of step missed our check against measurements. Against 3 measured activation energies of hydrides' and HCl's sticking on Si(001) and Ge(001), with zero-point terms added and the lowest of our mechanisms for each, r²SCAN+rVV10 was off by 0.33 eV on average (98% of their mean size), and too low in each. On the same structures the error was 0.26 eV (77%) in HSE06-D3(BJ), 0.21 eV (62%) in rev-vdW-DF2, 0.19 eV (57%) in RPBE. An apparent activation energy of sticking is only a rough measure of the saddle's energy from the gas. RPBE has no dispersion term, so can put a state that dispersion binds, as it does a large adsorbed molecule, far too high. The methods' agreement is therefore also counted without it. A value “on a cluster” is a hybrid's on the slab, corrected to the named method on a cluster that is cut from it, and so isn't independent of that hybrid's."}, {"for": ["at two top atoms that face each other across a trough (bare Si and bare Si)"], "about": "Plane-wave PAW DFT on slabs in the DFT code, with no zero-point terms. A learned potential proposed the structures, r²SCAN+rVV10 converged them, and any other method is a single point on those. This sort of step missed our check against measurements. Against 3 measured activation energies of hydrides' and HCl's sticking on Si(001) and Ge(001), with zero-point terms added and the lowest of our mechanisms for each, r²SCAN+rVV10 was off by 0.33 eV on average (98% of their mean size), and too low in each. On the same structures the error was 0.26 eV (77%) in HSE06-D3(BJ), 0.21 eV (62%) in rev-vdW-DF2, 0.19 eV (57%) in RPBE. An apparent activation energy of sticking is only a rough measure of the saddle's energy from the gas. RPBE has no dispersion term, so can put a state that dispersion binds, as it does a large adsorbed molecule, far too high. The methods' agreement is therefore also counted without it."}], "members": [{"member": "at two bonded surface atoms (bare Si and bare Si)", "note": "Its own record lists a doubt.", "r²SCAN+rVV10": -2.32, "CCSD(T) on a cluster": -2.4, "HSE06-D3(BJ)": -2.42, "rev-vdW-DF2": -2.11, "RPBE": -1.27, "ωB97M-V on a cluster": -2.41}, {"member": "at two top atoms that face each other across a trough (bare Si and bare Si)", "r²SCAN+rVV10": -2.32, "HSE06-D3(BJ)": -2.46, "rev-vdW-DF2": -2.31, "RPBE": -1.43, "ωB97M-V": -2.75}], "agreement": {"margin": 0.03, "all methods but CCSD(T) on a cluster and RPBE and ωB97M-V on a cluster": {"on_each_member's_sign": {"agree": 2, "disagree": 0}, "on_each_pair's_order": {"agree": 0, "disagree": 0, "too_close_to_tell": 1}}, "all methods": {"on_each_member's_sign": {"agree": 2, "disagree": 0}, "on_each_pair's_order": {"agree": 0, "disagree": 0, "too_close_to_tell": 1}}, "HSE06-D3(BJ) against r²SCAN+rVV10": {"on_each_member's_sign": {"agree": 2, "disagree": 0}, "on_each_pair's_order": {"agree": 0, "disagree": 0, "too_close_to_tell": 1}, "mean_difference": -0.12, "mean_absolute_difference_as_percent_of_the_mean_size": 5.2, "mean_absolute_difference_in_changes_between_members_as_percent_of_their_mean_size": null}, "rev-vdW-DF2 against r²SCAN+rVV10": {"on_each_member's_sign": {"agree": 2, "disagree": 0}, "on_each_pair's_order": {"agree": 0, "disagree": 0, "too_close_to_tell": 1}, "mean_difference": 0.11, "mean_absolute_difference_as_percent_of_the_mean_size": 4.7, "mean_absolute_difference_in_changes_between_members_as_percent_of_their_mean_size": null}, "RPBE against r²SCAN+rVV10": {"on_each_member's_sign": {"agree": 2, "disagree": 0}, "on_each_pair's_order": {"agree": 0, "disagree": 0, "too_close_to_tell": 1}, "mean_difference": 0.97, "mean_absolute_difference_as_percent_of_the_mean_size": 41.8, "mean_absolute_difference_in_changes_between_members_as_percent_of_their_mean_size": null}}}]}